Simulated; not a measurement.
{"formula": "Cs3Cr2H9", "space_group": "P6_3/mmc", "property": "Bader charges", "method": {"name": "r²SCAN, with Bader's analysis of the density", "program": "our DFT code", "known_error": "In our tests on over 100 crystals, our DFT code's and VASP's mean charges of an element differed by 0.01 e in the median, and by about 0.3 e at most, in perchlorates, where our DFT code's match a calculation with all the electrons."}, "notes": ["A Bader charge is not an oxidation state: in a salt it's usually smaller, and in an alloy it also counts how the atoms share the space.", "Our own script averages the atoms' charges, and gives any maximum of the density on a bond between two like atoms of a non-metal or metalloid to those atoms.", "The remaining notes are on the crystal's structure and ground state.", "r²SCAN can choose the wrong magnetic order, or give one to a crystal that really has none."], "caution": "The crystal's structure or ground state is in some doubt; see the notes after the results.", "structure": {"cell": {"a": 6.375, "c": 15.2}, "sites": [["Cs", "2b", 0, 0, 0.25], ["Cs", "4f", "1/3", "2/3", 0.0795], ["Cr", "4f", "1/3", "2/3", 0.669], ["H", "6h", 0.5457, 0.0914, 0.25], ["H", "12k", 0.207, 0.414, 0.6062]], "relaxed_in": "r²SCAN", "starting_structure": "a calculated one from the Alexandria database"}, "values": {"mean_charges_e": {"Cs": 0.82, "Cr": 1.24, "H": -0.55}, "mean_basin_volumes_Å3": {"Cs": 39.8, "Cr": 11.4, "H": 12.6}}, "ground_state": {"method": "r²SCAN", "program": "our DFT code", "energy_above_hull_meV_per_atom": 0, "magnetic_order": "antiferromagnetic"}, "notes_on_the_results": {"notes": ["The basins leave out 4% of the cell, where the density is under 0.001 electrons per bohr³.", "The remaining notes are on the crystal's structure and ground state.", "Without a U, the gap in r²SCAN of a compound with moments on an open d shell can be several times too narrow."]}, "run_times": {"this_property": ["Our DFT code, r²SCAN single point with Bader charges (28 atoms, 108 k-points, spin-polarised): 31 s on 16 vCPUs (Intel Xeon)."]}}